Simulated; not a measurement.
{"material": "amorphous Si₅₀La₃₀Hf₂₀ oxide", "nominal_atomic_percent": {"Hf": 7.02, "La": 10.53, "O": 64.91, "Si": 17.54}, "how_its_cells_were_made": "The learned potential PET-MAD-S 1.6 cooled 6 melts of about 98 atoms (starting temperature 3900 to 4400 K) at 86 to 98 K/ps, with its pressure corrected to DFT's, to 45% of their starting temperature, and then to 300 K in a few ps. VASP, in r²SCAN+rVV10 without spin, then relaxed each glass's atoms and volume at 0 K. Springs kept the hot anions from pairing. So fast a quench leaves more disorder than a real glass has, and the composition may really crystallise or unmix.", "cell": "Number 2 of 6. One cell's values scatter about the glass's.", "atoms_in_the_cell": {"Hf": 7, "La": 10, "O": 63, "Si": 17}, "structure": {"method": "A learned potential's quench, last relaxed in r²SCAN+rVV10 by our DFT code.", "cubic_cell_side_angstrom": 11.243, "positions_angstrom": {"Hf": [[3.87, 6.01, 10.93], [10.42, 3.75, 5.2], [7.92, 4.16, 2.34], [7.54, 6.6, 10.64], [9.51, 0.3, 9.08], [0.2, 8.13, 1.79], [8.46, 9.92, 0.99]], "La": [[0.32, 7.11, 5.54], [7.47, 5.35, 5.86], [2.29, 5.61, 2.84], [0.93, 11.18, 11.17], [2.72, 2.98, 0.34], [4.65, 4.49, 8.02], [6.23, 7.47, 2.63], [1.89, 1.72, 3.68], [2.96, 9.68, 5.54], [6.5, 1.38, 5.3]], "O": [[4.01, 0.39, 8.81], [10.46, 9.77, 1.24], [4.19, 9.15, 7.89], [10.34, 0.09, 6.85], [3.49, 4.32, 9.95], [8.66, 9.68, 7.66], [8.06, 9.36, 2.95], [10.23, 1.04, 10.6], [5.57, 3.61, 5.58], [3.97, 7.33, 1.54], [8.61, 3.02, 6.18], [1.05, 11.17, 5.0], [0.66, 5.01, 4.75], [0.1, 5.09, 9.6], [0.16, 7.55, 9.17], [7.0, 3.92, 7.95], [6.64, 2.94, 1.22], [3.79, 3.19, 3.58], [0.8, 8.95, 6.99], [3.47, 11.12, 3.77], [1.38, 7.69, 3.37], [10.13, 5.34, 7.01], [6.15, 4.93, 3.48], [1.99, 9.18, 1.08], [7.6, 5.85, 1.34], [1.97, 1.61, 9.75], [2.09, 9.23, 9.32], [4.88, 11.08, 6.35], [8.36, 10.18, 10.09], [2.74, 7.29, 6.01], [8.02, 1.37, 8.16], [0.59, 1.64, 1.52], [11.04, 10.18, 9.2], [8.86, 5.77, 9.41], [5.34, 6.33, 6.54], [8.05, 11.08, 5.45], [3.21, 0.86, 1.41], [10.86, 2.68, 3.55], [0.39, 2.26, 6.02], [3.45, 6.81, 8.94], [3.92, 5.49, 4.6], [5.78, 5.88, 10.34], [4.71, 8.07, 4.52], [6.32, 10.43, 8.57], [7.35, 8.33, 0.58], [5.6, 0.81, 2.71], [0.96, 4.06, 1.73], [10.08, 7.69, 3.23], [3.35, 2.63, 7.56], [4.58, 9.82, 1.7], [1.77, 0.44, 7.4], [8.95, 4.66, 4.11], [7.62, 2.18, 3.37], [7.21, 7.92, 9.09], [3.73, 4.79, 1.26], [1.8, 6.52, 11.21], [7.68, 0.43, 1.22], [10.62, 6.95, 0.38], [4.12, 8.63, 10.64], [9.69, 9.1, 5.28], [9.57, 3.48, 1.4], [7.78, 7.37, 4.57], [9.6, 3.36, 8.6]], "Si": [[0.38, 6.49, 10.41], [6.9, 1.58, 2.03], [0.55, 0.69, 6.33], [4.22, 6.87, 5.5], [3.47, 8.38, 9.14], [9.15, 10.32, 6.25], [2.76, 1.39, 8.36], [0.66, 8.97, 8.58], [4.9, 10.64, 7.9], [8.26, 2.91, 7.79], [3.56, 8.78, 0.95], [8.86, 8.42, 4.0], [10.98, 2.99, 1.94], [4.22, 0.04, 2.35], [7.54, 9.43, 8.86], [4.88, 4.19, 4.23], [10.01, 4.95, 8.63]]}}, "density": {"method": "The volume that VASP's r²SCAN+rVV10 gave after the learned potential's quench.", "known_error": "It was 4% from the measured density (root mean square) in 45 oxide glasses and dense films.", "g_per_cm3": 4.82}, "thermal_conductivity": {"method": "Calculated by the harmonic theory of Allen and Feldman, in r²SCAN+rVV10 without spin, by our plane-wave PAW DFT code. That relaxed the cell's atoms again at its volume, to 0.003 eV/Å, and found its force constants by perturbation theory, at 500 eV and Γ. They were interpolated to 4×4×4 wavevectors, with the long-ranged forces of the Born charges. A mode's diffusivity sums its couplings to the others by the heat flux, and we gave that sum's delta function a Gaussian's standard deviation of 1.2 meV, which is four spacings of the lower half of the modes. The modes have Bose–Einstein statistics, and the structure is frozen at every temperature. Anharmonicity, the long free paths of sound waves, any electrons' heat and a film's interfaces are left out.", "known_error": "It usually reads low, and it failed its check on films. For about 55 bulk oxide glasses at room temperature, it gave a median 0.8 of the measured value, and 0.65 to 1.1 for eight in ten. About a quarter of those were measured as diffusivities, which we multiplied by our own heat capacities. For 19 oxide and nitride films the median was 0.8 too, but that range was 0.5 to 1.6, and it predicted the changes between one laboratory's films no better than assuming none. In–Zn and In–Ga–Zn oxides read 0.45 to 0.75, and no oxide of Hf or Zr could be checked. Other temperatures are nearly unchecked, and the cold values can be much lower still, as Si₃N₄'s was at 100 K.", "cautions": ["Some of these results are doubtful; see the notes after them."], "at_300_k_w_per_m_k": 0.571, "along_x_y_and_z_at_300_k_w_per_m_k": [0.62, 0.553, 0.539], "by_temperature_w_per_m_k": {"100 K": 0.319, "150 K": 0.416, "200 K": 0.484, "250 K": 0.534, "300 K": 0.571, "400 K": 0.621, "500 K": 0.653, "600 K": 0.673}, "notes_on_the_results": {"cautions": ["In this cell, some interpolated modes away from Γ are imaginary, and are left out."]}}, "dielectric_response": {"method": "Perturbation theory in r²SCAN+rVV10 by our DFT code, on a shifted 2×2×2 mesh, with the ions' part from the harmonic modes at Γ. One soft mode can dominate that part in a cell.", "known_error": "These weren't themselves checked against measurements. In 356 oxide cells both constants were a median 2% above those of a method in VASP, whose static constant erred by about 25% against measured oxides. That one was 1.6 to 1.8 times too high for five of nine films with much La or Zr, and only 0.4 to 0.6 of the four highest measured constants, those of Nb₂O₅, SrTa₂O₆, LaLuO₃ and a bismuth borate.", "electronic_dielectric_constant": 3.1, "static_dielectric_constant": 11.6, "mean_born_charges_e": {"Hf": 4.52, "La": 3.98, "O": -2.03, "Si": 3.31}}, "run_times": ["r²SCAN+rVV10 relaxation, perturbation theory with a field and Allen–Feldman sums in our DFT code (97 atoms): 605 s on 16 vCPUs (AMD EPYC)."]}